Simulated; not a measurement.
{"formula": "WFeRh2", "space_group": "I4/mmm", "property": "relaxed structure and formation energy", "method": {"name": "r²SCAN", "program": "dft", "known_error": "On magnetic metals in our tests, it missed measured formation enthalpies by 0.08 eV per atom and volumes by 2% on average. Its competing phases and elements may have used any of our builds. Put on one zero, their energies agreed within 0.13 meV per atom in nine of ten, but about one magnetic run in fifty ended in another state."}, "notes": ["A learned potential took the relaxation's first steps, and DFT finished it. No distortion of lower symmetry was looked for, except any that an order of spins or orbitals brings, so the crystal may be unstable against one.", "The values with spin–orbit coupling rest on a further run, with no atom moved and the spins started along c. All the others leave it out.", "The hull is built from a list of measured and predicted phases of these elements, in the same method. Most of those were relaxed by a learned potential and then loosely by DFT, which in a few left the potential's cell as it was.", "In our tests the cohesive energies of 22 transition metals missed by 0.4 eV per atom on average, and a compound carries its elements' errors in proportion.", "The states at the Fermi level are averaged over about 0.1 eV.", "The formation energy is relative to bcc W, ferromagnetic bcc Fe and fcc Rh.", "Our list of phases has no other structure of this formula, so none was compared.", "r²SCAN puts the magnetic metals Cr, Fe and Co too low in energy beside many of their compounds, so one that has been made can seem unstable, most of all where that element is among its competing phases. In our tests, the formation energies of CoSb, Co₂P, Zr₂Co, HfCo₂, FeGe, FeSi and Cr₃Si lay about 0.1 to 0.2 eV per atom above measured ones, but those of Pt's alloys with Cr or Fe (CrPt₃, FePt, FePt₃ and Fe₃Pt) lay about as far below.", "r²SCAN can give a metal moments that are too large, or that the real one lacks, and can choose the wrong order."], "values": {"formation_energy_eV_per_atom": -0.168, "energy_above_hull_meV_per_atom": 55, "cohesive_energy_eV_per_atom": 6.05, "band_gap_eV": 0.0, "states_at_fermi_level_per_eV_per_atom": 0.58, "unenhanced_sommerfeld_coefficient_mJ_per_K2_per_mol_of_atoms": 1.37, "density_g_per_cm3": 13.41, "volume_Å3_per_atom": 13.79, "magnetic_order": "ferromagnetic", "kind_of_order_is_decided_in_this_method": true, "net_moment_μB_per_formula_unit": 2.82, "formation_energy_with_spin_orbit_eV_per_atom": -0.162, "band_gap_with_spin_orbit_eV": 0.0, "states_at_fermi_level_with_spin_orbit_per_eV_per_atom": 0.57, "dimensions_of_bonding": 3, "is_polar": false, "nearest_neighbours_Å": {"Fe–Rh": 2.68, "W–Rh": 2.68}, "neighbours": {"W": "8 Rh at 2.68 Å and 4 Fe at 2.72 Å [cuboctahedron]", "Fe": "8 Rh at 2.68 Å and 4 W at 2.72 Å [cuboctahedron]", "Rh": "4 W at 2.68 Å, 4 Fe at 2.68 Å and 4 Rh at 2.72 Å [cuboctahedron]"}, "shortest_distances_of_other_pairs_Å": {"W–W": 3.85, "Fe–Fe": 3.85}, "lowest_mixture_of_other_formulas": [{"formula": "WRh2", "space_group": "Pnma", "share_of_atoms": 0.525, "formation_energy_eV_per_atom": -0.264, "structure_is_from": "Alexandria"}, {"formula": "Fe5Rh3", "space_group": "Cmmm", "share_of_atoms": 0.4, "formation_energy_eV_per_atom": -0.212, "structure_is_from": "Alexandria"}, {"formula": "W", "share_of_atoms": 0.075}], "energy_above_that_mixture_meV_per_atom": 55}, "structure": {"cell": {"a": 3.849, "c": 7.444}, "sites": [["W", "2a", 0, 0, 0], ["Fe", "2b", 0, 0, 0.5], ["Rh", "4d", 0, 0.5, 0.25]], "relaxed_in": "r²SCAN", "before_relaxation": {"source": "a calculated one from the Alexandria database", "space_group": "I4/mmm", "cell": {"a": 3.849, "c": 7.559}, "sites": [["W", "2a", 0, 0, 0], ["Fe", "2b", 0, 0, 0.5], ["Rh", "4d", 0, 0.5, 0.25]]}}, "run_times": {"relaxation_and_ground_state": ["The learned potential PET-OMat, first guess at the structure, which DFT may not use (4 atoms): 7 s on 4 vCPUs (Intel Xeon).", "r²SCAN single point, 10 runs: from 6 s (4 atoms, 147 k-points, spin-polarised) to 36 s (16 atoms, 200 k-points, spin-polarised, light settings) on 4 vCPUs (AMD EPYC), summing to 2.2 min.", "r²SCAN single point, 4 runs (spin-polarised): from 14 s (8 atoms, 500 k-points, light settings) to 43 s (16 atoms, 972 k-points) on 16 vCPUs (AMD EPYC), summing to 91 s.", "r²SCAN relaxation (4 atoms, 800 k-points, spin-polarised, 5 steps): 15 s on 4 vCPUs (AMD EPYC).", "r²SCAN relaxation, 3 runs (spin-polarised, 4 steps): from 13 s (4 atoms, 3,888 k-points) to 26 s (8 atoms, 1,944 k-points) on 16 vCPUs (AMD EPYC), summing to 64 s.", "r²SCAN single point with band energies (4 atoms, 3,888 k-points, bands at 301 k-points, spin-polarised): 11 s on 16 vCPUs (AMD EPYC).", "r²SCAN single point with density of states (4 atoms, 15×15×15 k-mesh, spin-polarised): 11 s on 16 vCPUs (AMD EPYC).", "r²SCAN+SOC single point with density of states (4 atoms, 15×15×15 k-mesh): 26 s on 16 vCPUs (AMD EPYC).", "Together these used 65 vCPU-minutes."]}}